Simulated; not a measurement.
{"formula": "V12IrSn3", "space_group": "Pmmm", "property": "magnetic ground state among collinear orders", "method": {"name": "r²SCAN", "program": "dft", "known_error": "On metals of V to Ni other than oxides and halides in our tests, it told rightly whether a magnet has a net moment or is an antiferromagnet in 82 of 96, made strong magnets' net moments 14% too large on average, and gave moments to 13 of 22 that have no magnetic order. Its competing phases and elements may have used any of our builds. Put on one zero, their energies agreed within 0.13 meV per atom in nine of ten, but about one magnetic run in fifty ended in another state."}, "notes": ["The moments are spins alone, and a site's is that within a sphere whose radius is about 0.4 of its atom's shortest bond.", "A label such as V2 counts that element's sites, in the structure's order.", "The values with spin–orbit coupling rest on a further run, with no atom moved and the spins started along c. All the others leave it out.", "Plain r²SCAN's moments in the antiferromagnetic metals that we tested were about right where the measured ones are large, but 1 to 2 μB too high where those are about 2 μB or less. Plain r²SCAN also gives moments, small or large, to many metals that have no magnetic order."], "caution": "Some of these results are doubtful; see the notes after them.", "values": {"magnetic_order": "antiferromagnetic", "kind_of_order_is_decided_in_this_method": true, "net_moment_μB_per_formula_unit": 0.0, "site_moments_μB": {"V2": [1.19, -1.19], "V3": [0.66, -0.66], "V4": [1.17, -1.17], "V5": [0.57, -0.57]}, "with_spin_orbit": {"sizes_of_spin_moments_μB": {"V": {"from": 0.01, "to": 1.18}}}, "without_it_on_the_same_k_points": {"sizes_of_spin_moments_μB": {"V": {"from": 0.01, "to": 1.18}}}, "list_of_orders": [{"order": "the ground state's order (spins opposed in all of the V3–V3 pairs at 2.24 Å, all of the V5–V5 pairs at 2.53 Å and all of the V4–V4 pairs at 2.56 Å)", "energy_meV_per_magnetic_atom": -9.1}, {"order": "spins opposed in all of the V3–V3 pairs at 2.24 Å, none of the V5–V5 pairs at 2.53 Å and all of the V4–V4 pairs at 2.56 Å (0.3 to 0.9 μB on only 5/6 of the V)", "energy_meV_per_magnetic_atom": -6.1}, {"order": "spins opposed in all of the V3–V3 pairs at 2.24 Å, all of the V1–V1 pairs at 2.34 Å, none of the V5–V5 pairs at 2.53 Å, all of the V4–V4 pairs at 2.56 Å and half of the V1–V5 pairs at 2.92 Å (0.3 to 0.8 μB on V)", "energy_meV_per_magnetic_atom": -5.3}, {"order": "no moments", "energy_meV_per_magnetic_atom": 0}]}, "structure": {"cell": {"a": 4.912, "b": 4.908, "c": 9.835}, "sites": [["V", "2m", 0, 0.2605, 0], ["V", "2n", 0, 0.248, 0.5], ["V", "2s", 0.5, 0, 0.1146], ["V", "2s", 0.5, 0, 0.3692], ["V", "4x", 0.2566, 0.5, 0.2395], ["Ir", "1f", 0.5, 0.5, 0], ["Sn", "1h", 0.5, 0.5, 0.5], ["Sn", "2q", 0, 0, 0.2487]], "relaxed_in": "r²SCAN", "starting_structure": "a calculated one from the Alexandria database"}, "ground_state": {"method": "r²SCAN", "program": "dft", "energy_above_hull_meV_per_atom": 40}, "notes_on_the_results": {"notes": ["By their coarse meshes of k-points, the list's energies can be several meV off.", "Spins are opposed in all of the V3–V3 pairs at 2.25 Å and in none of the V5–V5 pairs at 2.39 Å.", "This is the lowest state found from 49 collinear starts. The list's distances and energies, per magnetic atom, are from rougher runs with fewer k-points, on the structure relaxed from parallel spins. With the two compared states relaxed and with the full k-points, this state lies 12.7 meV per magnetic atom below the state without moments. The list leaves out further states, from −4.2 up. The atoms that count as magnetic here are 5/6 of the V.", "In its magnetic order, a distortion shifts atoms by up to 0.01 Å, which is averaged out in the structure that is given."]}}